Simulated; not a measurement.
{"what": "The passage of one Al atom through monolayer 1H-MoSe₂ with two Se vacancies, one in each face and as close as they can be.", "series": ["Metals through monolayer 1H-MoSe₂ with two Se vacancies, one in each face and as close as they can be (the metal changes)", "Al through openings in monolayer 1H-MoSe₂ (the opening changes)", "Al through sheets with two chalcogen vacancies, one in each face and as close as they can be (the sheet changes)"], "method": "Plane-wave PAW DFT in our DFT code, with a smooth cutoff about 450 eV, Gaussian smearing of 0.01 eV, a dipole correction and a search for lower electronic states at each minimum and top. Structures, and every value that names no other method, are from r²SCAN+rVV10 on Γ alone, at its own lattice constant. The values of HSE06+rVV10, rev-vdW-DF2, RPBE are single points at those structures, and not their own minima or saddles. HSE06's rVV10 has our DFT code's own fitted damping. RPBE has no dispersion. Each value under energies includes the change that r²SCAN+rVV10 gave on a Γ-centred 3×3 k-mesh. The periodic cell is neutral, with one guest, and the sheet free-standing, with no substrate, metal film or field. Energies are static, with no zero-point or thermal terms, and with collinear spin and no spin–orbit coupling.", "search": "The learned potential PET-MAD-S 1.6 proposed the structures: it dropped the atom on up to ten spots of each face (or of one, where they're alike) and put it at 16 random places in the sheet, all within 2.5 Å of the defect's middle, and relaxed 14 ways through, of which 3 had their minima relaxed in DFT. The minima and tops given here were then relaxed in r²SCAN+rVV10, with every atom free and the cell fixed, the tops by a climbing elastic band. The atom was also dropped into the widest channel, and straight over the potential's best landing, in r²SCAN+rVV10 itself. The path is the lowest over all those hops, which may be joined through copies by symmetry. Hops that looked far lower than the highest weren't climbed. No search was made for a path on which one of the sheet's atoms goes on in the guest's place, so a lower route may exist. Bands were split at their relaxed dips, which then count as stops. The landings and the path were chosen on the coarser k-mesh. In choosing the deepest minimum, one more within 0.15 eV of the lowest was also compared on the finer one.", "lab_check": "The barriers are unchecked, as we found no measured one for a metal's passage through a known opening. Against related measurements, mostly on supported sheets or bulk crystals, r²SCAN+rVV10 missed two of our marks. Taking a top under the free atom's energy plus 0.3 eV as passable, it gave 4 of 5 reported outcomes (3 of them inferred with DFT's help), but not the only one that was blocked, Au at bilayer silica. For K on graphene it gave a binding 46% (0.46 eV) stronger, and a height just over 7% lower, than those on graphite, against marks of 25% and 7%. It met our marks on 6 bond lengths in graphene's holes (1.2% off on average; 4 are EXAFS fits of N-doped carbon powders) and on adatoms' sites and magnetism (5 of 6 right, but not Co's site).", "known_errors": "The search can miss a lower path or minimum. A second one, with other random starts and twice the effort, moved 5 of 58 random cases' barriers by over 0.1 eV: one down by 0.4 eV (53%), and four up by 8 to 14%. Another learned potential led DFT to a barrier over 0.1 eV lower in 2 of 27 (by 4 to 5%), and to such a deeper minimum in 1 of 28 (by 7% of its binding). Cells about twice as large moved 10 barriers by 0.05 eV on average (1.5% of their mean, but 45% of the smallest), and their binding energies by up to 7%, though the cases that depend most on the k-mesh weren't among them. In 4 cases VASP, on the same structures, differed by up to 0.02 eV in the barrier (at most 8%) and up to 0.13 eV in the binding energy (29% of that one).", "definitions": "A minimum counts if the guest has pulled none of the sheet's atoms from its place and lies within 3.3 Å of the defect's axis, or else only where no other was found. A landing is the lowest such one that an atom dropped from that side relaxed into, which can lie within the sheet, or at which the proposed paths stopped at over 2.2 Å from the middle on that side, if the way from there has the same top. A barrier is the path's top over that landing, so it leaves out the energy to get away again afterwards. The binding energy is the free atom's and the empty sheet's, less that of the deepest minimum that counts, which needn't lie on the path. A height is over the sheet's middle plane, as that lies about the atom. The solid metal is fcc Al. Where the atom slides on from such a landing, over humps of under 0.1 eV, to a minimum that still lies over 0.2 Å on its side, that is the landing instead.", "empty_sheet": {"cell": "Mo27Se52", "unstrained_lattice_constant_A": 3.304, "faces_are_alike": true, "widest_straight_channel_radius_to_the_nuclei_A": 1.78, "cell_moment_muB": {"r²SCAN+rVV10": 0.0, "HSE06+rVV10": 0.0, "rev-vdW-DF2": 0.0, "RPBE": 0.0}, "highest_filled_and_lowest_empty_level_from_the_upper_vacuum_eV": {"r²SCAN+rVV10": [-5.6, -4.43], "HSE06+rVV10": [-5.84, -4.25]}, "about": "This is the lowest form that was found from starts near the plain cut. One whose atoms have hopped to other sites could be lower.", "largest_move_as_the_opening_relaxed_A": 0.28}, "free_atom_moment_muB": {"r²SCAN+rVV10": 1.0, "HSE06+rVV10": 1.0, "rev-vdW-DF2": 1.0, "RPBE": 1.0}, "outcome": "From above the atom can stop at a height of 2.6 Å, but a way that never rises more than 0.1 eV above that leads on to a minimum that is 0.11 eV lower, in r²SCAN+rVV10 on the coarser k-mesh. So that minimum is taken as the landing.", "energies": {"barrier_from_above_eV": {"r²SCAN+rVV10": 1.54, "HSE06+rVV10": 1.49, "rev-vdW-DF2": 1.51, "RPBE": 1.53}, "binding_energy_eV": {"r²SCAN+rVV10": 2.54, "HSE06+rVV10": 2.95, "rev-vdW-DF2": 2.22, "RPBE": 1.71}, "top_over_the_free_atom_eV": {"r²SCAN+rVV10": -1.0, "HSE06+rVV10": -1.45, "rev-vdW-DF2": -0.71, "RPBE": -0.18}, "deepest_minimum_over_the_solid_metal_eV": {"r²SCAN+rVV10": 1.19}, "top_over_the_solid_metal_eV": {"r²SCAN+rVV10": 2.74}, "deepest_minimum_over_an_adatom_on_the_perfect_sheet_eV": {"r²SCAN+rVV10": -1.18, "HSE06+rVV10": -1.46, "rev-vdW-DF2": -0.95, "RPBE": -0.93}, "top_over_an_adatom_on_the_perfect_sheet_eV": {"r²SCAN+rVV10": 0.37, "HSE06+rVV10": 0.03, "rev-vdW-DF2": 0.55, "RPBE": 0.6}}, "agreement": {"barrier_from_above": "The 4 functionals span 0.05 eV (3% of r²SCAN+rVV10's value), and agree on the sign.", "binding_energy": "The 4 functionals span 1.24 eV (49% of r²SCAN+rVV10's value), and agree on the sign.", "top_over_the_free_atom": "The 4 functionals span 1.27 eV (127% of r²SCAN+rVV10's value), and agree on the sign."}, "rates": {"about": "log₁₀ of the passages a second of an atom at the upper landing, by Arrhenius's law with an assumed, and not calculated, attempt frequency of 10¹³ per second. It leaves out getting away on the far side, and the atom's leaving by easier ways.", "at_100_C": {"r²SCAN+rVV10": -7.8, "HSE06+rVV10": -7.1, "rev-vdW-DF2": -7.4, "RPBE": -7.7, "spread_in_decades": 0.7}, "at_400_C": {"r²SCAN+rVV10": 1.5, "HSE06+rVV10": 1.8, "rev-vdW-DF2": 1.7, "RPBE": 1.5, "spread_in_decades": 0.4}}, "landing_from_above": {"height_A": 1.6, "nearest_neighbours_A": {"Mo": [2.45, 2.51, 2.52]}, "guest_hirshfeld_moment_muB": 0.1, "guest_bader_charge_e": 1.24, "sheet_bonds_opened": ["Mo–Mo from 2.82 to 3.39 Å", "Mo–Mo from 2.82 to 3.41 Å"], "largest_move_of_a_sheet_atom_A": 0.38, "cell_moment_muB": {"r²SCAN+rVV10": 1.0, "HSE06+rVV10": 1.0, "rev-vdW-DF2": 1.0, "RPBE": 1.0}, "highest_filled_and_lowest_empty_level_from_the_upper_vacuum_eV": {"r²SCAN+rVV10": [-5.29, -4.58], "HSE06+rVV10": [-5.56, -4.44]}}, "top_of_the_path": {"height_A": 1.18, "nearest_neighbours_A": {"Mo": [2.44, 2.51, 2.7]}, "guest_hirshfeld_moment_muB": 0.01, "guest_bader_charge_e": 1.24, "sheet_bonds_opened": ["Mo–Mo from 2.82 to 4.11 Å", "Mo–Mo from 2.82 to 4.33 Å"], "sheet_bonds_made": ["Mo–Mo from 3.49 to 2.73 Å", "Mo–Mo from 3.49 to 2.71 Å"], "largest_move_of_a_sheet_atom_A": 1.22, "cell_moment_muB": {"r²SCAN+rVV10": 1.0, "HSE06+rVV10": 1.0, "rev-vdW-DF2": 1.0, "RPBE": 1.0}, "highest_filled_and_lowest_empty_level_from_the_upper_vacuum_eV": {"r²SCAN+rVV10": [-5.04, -4.65], "HSE06+rVV10": [-5.37, -4.48]}, "energy_of_bending_the_sheet_alone_eV": 3.39}, "path": {"about": "From above to below, in r²SCAN+rVV10, without the finer mesh. Energies count from the landing from above, and the images' include the smearing's entropy.", "steps": [{"minimum_eV": 0.0, "height_A": 1.6, "nearest_neighbours_A": {"Mo": [2.45, 2.51, 2.52]}}, {"hop": "climbed", "top_eV": 1.5, "images_height_A": [1.6, 1.65, 1.18, 0.66, 0.0], "images_eV": [0.0, 0.2, 1.5, 0.96, 0.72], "images_cell_moment_muB": [1.0, 1.0, 1.0, 1.0, 1.0]}, {"minimum_eV": 0.72, "height_A": 0.0, "nearest_neighbours_A": {"Mo": [2.47, 2.51, 2.64]}}, {"hop": "a copy of another by symmetry", "top_eV": 1.5, "images_height_A": [-0.0, -0.66, -1.18, -1.65, -1.6], "images_eV": [0.72, 0.96, 1.5, 0.2, 0.0], "images_cell_moment_muB": [1.0, 1.0, 1.0, 1.0, 1.0]}, {"minimum_eV": 0.0, "height_A": -1.6, "nearest_neighbours_A": {"Mo": [2.45, 2.51, 2.52]}}], "crosses_this_far_from_the_axis_A": 1.0, "higher_paths_tops_eV": [1.96]}, "structures": {"about": "Cartesian positions in Å, from r²SCAN+rVV10, of the guest and of 24 of the sheet's atoms about its way.", "cell": [[14.866, 8.583, 0.0], [-14.866, 8.583, 0.0], [0.0, 0.0, 17.0]], "empty": ["Mo 3.24 -1.87 0.00", "Mo 1.41 0.81 0.00", "Se 3.15 0.02 1.65", "Se 3.15 0.02 -1.65", "Mo 4.89 0.96 0.00", "Mo -1.41 0.81 0.00", "Mo -3.28 3.76 0.00", "Se -1.59 2.72 1.65", "Se -1.59 2.72 -1.65", "Mo 0.00 3.74 0.00", "Se 1.59 2.72 1.65", "Se 1.59 2.72 -1.65", "Mo 3.28 3.76 0.00", "Se 4.94 2.85 -1.66", "Mo -1.62 -4.72 0.00", "Mo -3.24 -1.87 0.00", "Se -1.56 -2.74 1.65", "Se -1.56 -2.74 -1.65", "Mo 1.62 -4.72 0.00", "Mo 0.00 -1.63 0.00", "Se 1.56 -2.74 1.65", "Se 1.56 -2.74 -1.65", "Se -3.15 0.02 1.65", "Se -3.15 0.02 -1.65"], "landing_from_above": ["Al 0.12 0.06 1.63", "Mo 3.26 -1.86 0.03", "Mo 1.73 1.01 0.05", "Se 3.33 0.03 1.71", "Se 3.27 0.00 -1.66", "Mo 4.96 0.95 -0.01", "Mo -1.66 0.87 0.05", "Mo -3.28 3.78 0.00", "Se -1.63 2.79 1.69", "Se -1.59 2.76 -1.63", "Mo 0.02 3.75 0.03", "Se 1.69 2.87 1.71", "Se 1.64 2.84 -1.66", "Mo 3.31 3.83 -0.01", "Se 4.96 2.86 -1.67", "Mo -1.66 -4.76 0.00", "Mo -3.28 -1.90 0.02", "Se -1.66 -2.86 1.70", "Se -1.65 -2.81 -1.66", "Mo 1.64 -4.73 0.00", "Mo -0.08 -1.88 0.05", "Se 1.60 -2.81 1.69", "Se 1.59 -2.76 -1.63", "Se -3.31 -0.01 1.70", "Se -3.25 -0.02 -1.66"], "top_of_the_path": ["Al 0.80 0.06 1.23", "Mo 3.25 -1.89 0.03", "Mo 2.42 1.49 0.11", "Se 3.44 -0.13 1.83", "Se 3.34 -0.02 -1.69", "Mo 5.06 0.77 0.00", "Mo -1.59 0.62 0.11", "Mo -3.24 3.72 0.01", "Se -1.56 2.68 1.66", "Se -1.54 2.60 -1.56", "Mo 0.03 3.81 0.01", "Se 1.65 3.16 1.80", "Se 1.66 2.99 -1.73", "Mo 3.21 4.07 -0.03", "Se 4.90 2.84 -1.60", "Mo -1.72 -4.78 0.00", "Mo -3.35 -1.96 0.04", "Se -1.76 -2.93 1.75", "Se -1.73 -2.84 -1.68", "Mo 1.59 -4.70 0.00", "Mo -0.29 -1.89 0.08", "Se 1.52 -2.78 1.70", "Se 1.49 -2.70 -1.59", "Se -3.30 -0.08 1.73", "Se -3.21 -0.08 -1.63"]}, "run_times": ["relaxation with r²SCAN+rVV10 in our DFT code (3 atoms): 7 s on 8 vCPUs (AMD EPYC).", "starting structures, relaxed by the learned potential PET-MAD-S 1.6 (79 atoms): 41 s on 4 vCPUs (AMD EPYC).", "r²SCAN+rVV10 relaxations in our DFT code, with searches for lower electronic states, 21 runs (79 to 80 atoms): 153 to 454 s each on 16 vCPUs (AMD EPYC, Intel Xeon).", "a search for resting places and paths, by the learned potential PET-MAD-S 1.6 (80 atoms): 1,178 s on 8 vCPUs (AMD EPYC).", "r²SCAN+rVV10 climbing elastic band in our DFT code, with a search for lower electronic states at its top, 5 runs (80 atoms): 2,095 to 4,641 s each on 16 vCPUs (AMD EPYC).", "single points in our DFT code, with searches for lower electronic states, by r²SCAN+rVV10, rev-vdW-DF2, RPBE, 5 runs (1 to 80 atoms): 148 to 1,185 s each on 16 vCPUs (AMD EPYC).", "HSE06+rVV10 single point in our DFT code, started from r²SCAN+rVV10's, with searches for lower electronic states, 4 runs (1 to 80 atoms): 21 to 70 s each on one H200.", "single points in our DFT code, with searches for lower electronic states, by r²SCAN+rVV10 (79 atoms): 624 s on 16 vCPUs (AMD EPYC).", "r²SCAN+rVV10 relaxation of the solid metal in our DFT code (1 atoms): 6 s on 8 vCPUs (AMD EPYC)."]}